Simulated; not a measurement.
{"subject": "Diffusion of one Cr adatom on fcc Co(111)", "series": ["Adatoms on fcc Co(111), in which the adatom changes", "Cr adatoms on metals' close-packed faces, in which the substrate's metal changes"], "substrate": "The cell has Co₆₄ and one adatom, in 10.06 × 10.06 Å at 60°, and is 21.9 Å high. It was cut from the fcc crystal (a = 3.557 Å in RPBE), with close-packed rows along x, and its lowest 32 atoms are held. In RPBE the slab's moments of over 0.3 μB are all parallel. The clean slab was relaxed in each semilocal method, also from one random shake, which found nothing lower by over 0.02 eV. No other reconstruction was tried, whatever the real face does.", "method": {"RPBE": "Plane-wave PAW in the DFT code, with a cutoff of 420 eV (the middle of a smooth one), 3 × 3 k-points centred on Γ, Gaussian smearing of 0.15 eV extrapolated to zero, and a dipole correction. Spin is collinear, with a free moment. Each site and saddle is converged to 0.03 eV/Å on DFT's own forces, and each saddle's DFT curvature along its path is negative or nearly zero, unless a doubt says otherwise. Forces had an SCF tolerance of 1e-6 eV an atom, which is looser than the default. Each energy had the default, and the program's search for lower electronic states. In a magnetic slab that search keeps the order of the slab's moments.", "r²SCAN+rVV10": "Converged in the same way at its own lattice constant (-1.5%), with a cutoff of 510 eV. RPBE's points didn't give its barriers, so it had a search of its own, from those paths.", "search": "The learned potential PET-OMat-S v1.0.0, corrected to this case's 17 RPBE points, proposed the structures. From 6 unlike places it found 2 sites and traced 2 paths between sites, and 4 exchanges with one surface atom, of which DFT followed the lowest if it came within about 0.6 eV of the hops. Every energy here is DFT's, but which sites a saddle joins, and the stability of each point in other directions, rest on that corrected potential. An exchange that DFT didn't follow can still end far below the adatom's lowest site.", "left_out": "The energies have no zero-point or thermal part, and no spin–orbit coupling. The cell is neutral, and the surface has no defects but those named."}, "known_errors": ["Against 87 measured barriers on flat faces, mostly of metals, r²SCAN+rVV10's median error is 26% (0.08 eV), more often too high than too low, which misses our mark of 20%. Between cases that share an adatom or a substrate and differ by over 0.1 eV, it has the right order in 169 of 186 pairs, with a mean error of 47% of the mean difference. The measurements have errors too, and those of different laboratories sometimes differ severalfold. On the 67 that all three have, the median errors are 25% in r²SCAN+rVV10, 26% in PBEsol and 19% in RPBE.", "Against 26 measured adsorption energies of metal atoms, nearly all on metals, r²SCAN+rVV10's median error is 26% (0.53 eV; always guessing the measured median gives 15%), and it binds too strongly in 21. That misses our mark of 10%.", "A harder search from other starts, begun on another potential, was made for 24 random cases of this sort. It changed none of 31 barriers by over 0.03 eV, and 2 more had a value in only one of the searches. Rearranged structures are only met by chance, and it met one over 0.1 eV below the usual search's lowest in 1 of those cases. In one its lowest site was 1.6 eV (20%) higher.", "In 15 random cases on flat metals, two more layers with a finer k-mesh and more vacuum changed barriers by a mean of 0.01 eV (2% of their mean size) and at most 0.03 eV, and adsorption energies by a mean of 0.04 eV (1% or less of their mean size) and at most 0.14 eV. In 1 case the larger cell gave no barrier. In one more the two cells' lowest sites were unlike structures, 2.8 eV apart.", "In 11 random cases on flat metals, a wider cell changed barriers by a mean of 0.01 eV (3% of their mean size) and at most 0.07 eV, and adsorption energies by a mean of 0.04 eV (1% of their mean size) and at most 0.11 eV. In one more the two cells' lowest sites were unlike structures, 1.1 eV apart."], "meanings": "An adsorption energy is from the clean slab and the free atom, and is negative where the atom binds. A barrier for hopping is the highest saddle on the lowest route that was found from the adatom's lowest site to a copy of it, less that site's energy. A structure counts as rearranged, and not as a site, if an atom of the slab has left its place, or if the adatom lies over 2 Å below where it would touch the slab from above (by covalent radii).", "energies_eV": {"barrier for hopping, in the easiest direction": {"RPBE": 0.088, "r²SCAN+rVV10": 0.056}, "adsorption energy": {"RPBE": -2.432, "r²SCAN+rVV10": -2.826}}, "rates_per_second": {"about": "At 25, 100, 250 and 400 °C, for crossing one copy of that saddle from the site that its barrier counts from, by transition-state theory with no tunnelling or recrossing. Every method takes RPBE's prefactors, which treat the adatom alone, on a held slab, as a quantum harmonic oscillator. The prefactors haven't been checked against measurements, and an error of 0.1 eV in a barrier changes a rate 49-fold at 25 °C and 5.6-fold at 400 °C.", "hopping, in the easiest direction": {"prefactor": "2.1e12, 2.1e12, 2.1e12, 2.1e12 (from vibrations of 2.1, 2.1 and 4.8 THz at the site, and 2.1 and 4.9 THz across the saddle)", "note": "The barrier is under 3 kT from 25 °C in r²SCAN+rVV10, and from 100 °C in RPBE. The motion is then no longer by separate hops, and the rate is only a scale.", "RPBE": "6.8e10, 1.3e11, 2.9e11, 4.5e11", "r²SCAN+rVV10": "2.3e11, 3.6e11, 6.0e11, 7.9e11"}}, "routes_in_RPBE": {"barrier for hopping, in the easiest direction": "Routes of this height span the whole plane. On the corrected potential one of them has 2 moves, of 1.5 and 1.5 Å, and advances by (-2.5, 0.0) Å."}, "sites_and_saddles_in_RPBE": {"lowest site": {"place": "an hcp hollow (above an atom of the second layer)", "nearest_neighbours_A": "3 Co at 2.45", "height_over_the_clean_slab's_outermost_atom_A": 1.95, "most_displaced_atom_of_the_slab": "Co, by 0.04 Å", "adatom's_Bader_charge_e": 0.51, "adatom's_Hirshfeld_moment_muB_along_the_top_layer's": -4.16, "change_in_the_work_function_eV": -0.87, "atoms_around_the_adatom_A": "Cr 0.00 0.00 0.00; Co -1.29 0.74 -1.95; Co 0.01 -1.49 -1.95; Co 1.30 0.74 -1.95; Co -2.50 -1.45 -1.92; Co 0.01 2.89 -1.92; Co 2.51 -1.45 -1.92; Co 0.01 0.00 -3.92"}, "saddle of the hop": {"energy_over_the_lowest_site_eV": 0.088, "place": "0.3 Å from a bridge", "nearest_neighbours_A": "2 Co at 2.44, 1 Co at 2.69", "height_over_the_clean_slab's_outermost_atom_A": 2.02, "most_displaced_atom_of_the_slab": "Co, by 0.05 Å", "adatom's_Bader_charge_e": 0.5, "adatom's_Hirshfeld_moment_muB_along_the_top_layer's": -4.29, "change_in_the_work_function_eV": -0.89, "adatom's_rough_share_of_the_motion_along_the_path": 0.97, "atoms_around_the_adatom_A": "Cr 0.00 0.00 0.00; Co 0.35 1.29 -2.04; Co -0.95 -0.95 -2.04; Co 1.57 -0.91 -1.98; Co -2.16 1.24 -1.98; Co 2.84 1.25 -2.01; Co 0.33 -3.10 -2.01; Co -0.93 3.43 -2.02; Co -3.45 -0.92 -2.02; Co -0.93 0.53 -4.00"}}, "in_the_other_searches": {"r²SCAN+rVV10": {"lowest site": {"place": "an hcp hollow (above an atom of the second layer)", "nearest_neighbours_A": "1 Co at 2.47, 2 Co at 2.48", "size_of_the_adatom's_moment_muB": 4.41}, "saddle of the easiest hop": {"place": "0.2 Å from an fcc hollow (above no atom of the second layer)", "nearest_neighbours_A": "2 Co at 2.46, 1 Co at 2.58", "size_of_the_adatom's_moment_muB": 4.47}}}, "clean_surface": {"work_function_eV": {"RPBE": 4.82, "r²SCAN+rVV10": 5.2}, "top_layer's_d_band_centre_from_the_Fermi_level_eV": {"RPBE": {"Co": -1.34}}, "largest_Hirshfeld_moment_of_an_atom_muB": {"RPBE": 1.76, "r²SCAN+rVV10": 1.86}}, "free_atom": {"moment_muB": {"RPBE": 6.0, "r²SCAN+rVV10": 6.0}}, "run_times": ["r²SCAN+rVV10 relaxation of a bulk metal in the DFT code (1 atoms): 13 s on 8 vCPUs (AMD EPYC).", "r²SCAN+rVV10 relaxation of a clean slab (64 atoms): 470 s on 16 vCPUs (AMD EPYC).", "RPBE relaxation of a bulk metal in the DFT code (1 atoms): 6 s on 8 vCPUs (AMD EPYC).", "RPBE relaxation of a clean slab, 2 runs (64 atoms): 52 to 285 s each on 16 vCPUs (Intel Xeon).", "search for sites and paths on the learned potential PET-OMat-S v1.0.0 (65 atoms): 84 s on 8 vCPUs (Intel Xeon).", "RPBE single points that steer the search in the DFT code, 3 runs (65 atoms): 20 to 26 s each on one H100.", "search for sites and paths on the learned potential PET-OMat-S v1.0.0, corrected to the DFT points so far, 6 runs (65 atoms): 57 to 210 s each on 8 vCPUs (AMD EPYC, Intel Xeon).", "RPBE points that settle a minimum, and its search for lower states, in the DFT code, 2 runs (65 atoms): 36 to 37 s each on one H100.", "RPBE points that settle a saddle, and its search for lower states, in the DFT code (65 atoms): 94 s on one H100.", "RPBE single point of a clean slab, with the search for lower states, in the DFT code (64 atoms): 154 s on 16 vCPUs (AMD EPYC).", "RPBE states of a free atom in the DFT code (1 atoms): 10 s on 8 vCPUs (AMD EPYC).", "RPBE single points for the adatom's vibrations in the DFT code, 2 runs (65 atoms): 27 to 38 s each on one H100.", "r²SCAN+rVV10 single point of a clean slab, with the search for lower states, in the DFT code (64 atoms): 532 s on 16 vCPUs (Intel Xeon).", "r²SCAN+rVV10 states of a free atom in the DFT code (1 atoms): 31 s on 8 vCPUs (AMD EPYC).", "r²SCAN+rVV10 points that settle a minimum, and its search for lower states, in the DFT code, 2 runs (65 atoms): 41 s each on one H100.", "r²SCAN+rVV10 points that settle a saddle, and its search for lower states, in the DFT code, 3 runs (65 atoms): 67 to 115 s each on one H100.", "r²SCAN+rVV10 single points that steer the search in the DFT code (65 atoms): 32 s on one H100."]}